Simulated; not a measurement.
{"formula": "Cs4Mg2PbSn", "space_group": "Amm2", "property": "refractive index and optical absorption", "method": {"name": "r²SCAN with spin–orbit coupling, by independent particles, with the shift that would give HSE06's gap without the coupling, and without excitons, local fields or phonons", "program": "dft", "known_error": "In our tests it missed 15 measured gaps of compounds of Tl, Pb or Bi by 0.4 eV on average, mostly too low, and eight refractive indices were 4% too high."}, "notes": ["Each transition is smeared by 0.1 eV, which limits how well an onset is placed.", "The remaining notes are on the crystal's structure and ground state.", "Without spin–orbit coupling, the gap in r²SCAN of a compound of Pb, Bi or Po can be far wider than the real one, as it is in PbTe and Bi₂Te₃."], "caution": "Some of these results are doubtful; see the notes after them.", "structure": {"cell": {"a": 6.953, "b": 12.219, "c": 9.142}, "sites": [["Cs", "4d", 0, 0.1669, 0], ["Cs", "4e", 0.5, 0.1688, 0.2738], ["Mg", "4c", 0.2513, 0, 0.6402], ["Pb", "2a", 0, 0, 0.3969], ["Sn", "2b", 0.5, 0, 0.8794]], "relaxed_in": "r²SCAN", "starting_structure": "a calculated one from the Open Quantum Materials Database"}, "values": {"refractive_index_at_long_wavelengths": 3.3, "electronic_permittivity": 10.9, "refractive_index_at_589_nm": 2.65, "refractive_index_at_589_nm_by_polarisation": {"along a": 2.85, "along b": 2.44, "along c": 2.82}, "birefringence_at_long_wavelengths": 0.619, "birefringence_at_589_nm": 0.415, "abbe_number": null, "onset_of_direct_absorption_at_1_per_μm_eV": 0.77, "onset_above_band_gap_eV": 0.29, "onset_of_direct_absorption_at_10_per_μm_eV": 1.3, "direct_absorption_at_589_nm_per_μm": 54, "efficiency_of_an_ideal_solar_cell_0.5_μm_thick_by_direct_absorption_percent": 11.9}, "ground_state": {"method": "r²SCAN", "program": "dft", "energy_above_hull_meV_per_atom": 0, "magnetic_order": "none"}, "notes_on_the_results": {"notes": ["Every transition is moved up by 0.04 eV, which without the coupling would make the least direct gap 0.52 eV, as in HSE06. The coupling narrows r²SCAN's least direct gap by 0.01 eV, to 0.48 eV, which the shift makes 0.51 eV. It narrows r²SCAN's band gap by 0.05 eV, and the same change turns the 0.52 eV in HSE06 into 0.48 eV.", "Some polarisation reaches 1 per μm at 0.59 eV, and at 0.89 eV all of them do, a spread of 0.30 eV. By axis, it is first reached at 0.79 eV along a, 0.59 eV along b and 0.89 eV along c.", "Up to 8 eV, the mean ε₂, smoothed by 0.1 eV, has a peak of 17 at 1.8 eV.", "Light of 589 nm lies above the direct gap, so the index there is the real part of a complex one, which we haven't tested and which can change fast with the wavelength. The mean index doesn't rise from 656 nm to 486, where it is 3.42 and 1.84, so it has no Abbe number.", "Sunlight (AM1.5G) offers 66.8 mA/cm² above the band gap of 0.48 eV, of which a film 500 nm thick on a mirror, with no reflection at its front, absorbs 59.1. With only the radiative loss of a perfect absorber with that gap, a film's efficiency would be 11.9%.", "Without the coupling, by the same functional and shift, absorption would reach 1 per μm at 0.92 eV, which is 0.40 eV above its band gap of 0.52 eV; the spread between polarisations would be 0.40 eV; at 589 nm the absorption would be 67 per μm and the index 2.94; a film's efficiency would be 13.2%.", "The coupling could be strong enough here to have inverted the bands, which this crystal's symmetry wouldn't show. If it has, this isn't an ordinary insulator's spectrum.", "The onsets share the error of HSE06's gap. In our tests on 27 semiconductors to which it gave under 1 eV, HSE06 missed the measured gap by 0.2 eV on average."]}, "run_times": {"this_property": ["r²SCAN single point, 2 runs (8 atoms): 18 s (36 k-points) and 30 s (96 k-points) on 4 vCPUs (Intel Xeon).", "HSE06 single point with band energies (8 atoms, 36 k-points, bands at 5 k-points): 37 s on 16 vCPUs (Intel Xeon).", "r²SCAN+SOC single point with band energies (8 atoms, 36 k-points, with a search for the band edges over many further k-points): 20 s on 16 vCPUs (Intel Xeon).", "r²SCAN+SOC ground state and band symmetries (8 atoms, 4×4×4 k-mesh): 51 s on 16 vCPUs (AMD EPYC).", "r²SCAN+SOC single point with independent-particle optics (8 atoms, 75 k-points, 2,025-point k-mesh for the optics, 212 bands): 16 min on 16 vCPUs (Intel Xeon).", "r²SCAN single point with independent-particle optics (8 atoms, 75 k-points, 2,025-point k-mesh for the optics, 106 bands): 1.8 min on 16 vCPUs (Intel Xeon).", "r²SCAN single point with independent-particle optics (8 atoms, 105 k-points, 106 bands, k·p interpolation between the k-points): 2.5 min on 4 vCPUs (Intel Xeon).", "Together these used 5.4 vCPU-hours."]}}